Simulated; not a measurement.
{"formula": "KYHP3O10", "space_group": "P-1", "property": "orbital make-up of the electronic states", "method": {"name": "r²SCAN, with Löwdin's projections of the states", "program": "our DFT code", "known_error": "In our tests on 61 crystals, our DFT code and VASP agreed within 0.05 eV on a centre and 1 point on a share nine times in ten, but another choice of orbitals often changes a share by 10 to 60% of itself, and typically moves a centre by 0.1 eV, or by 0.3 for an early metal's d and 0.7 for a metal's p."}, "notes": ["Our DFT code projects the states on free atoms' orbitals, made orthogonal by Löwdin's method, and our own script averages over energy, so counts and shares are approximate.", "A shell's centre is the mean energy of the middle 80% of its filled states, over all its element's atoms, and its marks are the means around their 10% and 90% points. Its count includes its share of the bonds, so a formally empty shell has one too.", "What a shell has below the lowest energy that is counted, as in the 2s bands of N, O and F, is left out, so its count can be short.", "Energies are from the valence-band top, and states are counted down to −12 eV, or −17 for K 3p. A shell may have gaps between its marks, so its centre is a mean and needn't be a level. Weight in a distant band can pull a mark far out, and the centre too.", "The shares of the highest filled and the lowest empty state are means over any states that are degenerate with them. Those within 0.3 eV can differ, since a flatter band nearby can outweigh that state.", "The d shell of Y is wide enough to take in part of the neighbours' states, so its weight in the filled states can be too high.", "The remaining notes are on the crystal's structure and ground state.", "The gap in r²SCAN is typically 20 to 30% too narrow, by our tests."], "caution": "Some of these results are doubtful; see the notes after them.", "values": {"filled_shells": {"K 3p": {"electrons_per_atom": 6.0, "centre_eV": -10.82, "lower_mark_eV": -10.9, "upper_mark_eV": -10.7}, "Y 4d": {"electrons_per_atom": 1.1, "centre_eV": -3.36, "lower_mark_eV": -5.9, "upper_mark_eV": -1.0}, "H 1s": {"electrons_per_atom": 0.4, "centre_eV": -7.24, "lower_mark_eV": -9.7, "upper_mark_eV": -4.2}, "P 3p": {"electrons_per_atom": 1.1, "centre_eV": -5.28, "lower_mark_eV": -9.4, "upper_mark_eV": -2.2}, "O 2p": {"electrons_per_atom": 5.0, "centre_eV": -2.69, "lower_mark_eV": -6.6, "upper_mark_eV": -0.5}}, "shares_within_0.3_eV_of_the_valence_band_top_percent": {"O 2p": 97, "Y 4d": 1, "the rest": 2}, "shares_within_0.3_eV_of_the_conduction_band_bottom_percent": {"O 2p": 3, "Y 4d": 3, "H 1s": 2, "P 3p": 1, "the rest": 91}, "shares_of_the_highest_filled_state_percent": {"O 2p": 98, "Y 4d": 1, "the rest": 1}, "shares_of_the_lowest_empty_state_percent": {"O 2p": 2, "H 1s": 2, "Y 4d": 2, "P 3p": 1, "the rest": 94}}, "structure": {"cell": {"a": 6.868, "b": 7.643, "c": 8.529, "alpha": 73.44, "beta": 73.69, "gamma": 82.37}, "sites": [["K", "2i", 0.2047, 0.2155, 0.0402], ["Y", "2i", 0.2244, 0.1279, 0.5112], ["H", "2i", 0.3152, 0.7031, 0.0763], ["P", "2i", 0.1471, 0.536, 0.6357], ["P", "2i", 0.3306, 0.7302, 0.8111], ["P", "2i", 0.3317, 0.8104, 0.3411], ["O", "2i", 0.0441, 0.3462, 0.3405], ["O", "2i", 0.1338, 0.9303, 0.3734], ["O", "2i", 0.1352, 0.334, 0.6718], ["O", "2i", 0.1942, 0.8939, 0.7557], ["O", "2i", 0.2581, 0.6456, 0.0061], ["O", "2i", 0.2825, 0.5609, 0.7514], ["O", "2i", 0.282, 0.6013, 0.4463], ["O", "2i", 0.4175, 0.8066, 0.1606], ["O", "2i", 0.4451, 0.2471, 0.2476], ["O", "2i", 0.469, 0.87, 0.4266]], "relaxed_in": "r²SCAN", "starting_structure": "a calculated one from the Materials Cloud three-dimensional crystals database, as copied in the data set Massive Atomic Diversity"}, "ground_state": {"method": "r²SCAN", "program": "our DFT code", "energy_above_hull_meV_per_atom": 0, "magnetic_order": "none"}, "notes_on_the_results": {"notes": ["The highest energy at which K 3p holds most of the states is −10.75 eV, and the next band begins 0.25 eV above that.", "The rest of the states lies in shells that aren't named, such as most elements' outer s, or in no orbital, as between the atoms. At the conduction-band bottom it is so large that the named shells are a poor description. Most metals' empty p shells aren't projected on, so their neighbours' counts and shares take in part of that weight."]}, "run_times": {"this_property": ["Our DFT code, r²SCAN single point with density of states (32 atoms, 4×4×4 k-mesh, 504-point k-mesh for the density of states): 82 s on 16 vCPUs (AMD EPYC)."]}}